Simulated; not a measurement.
{"formula": "Y6ZnBi2", "space_group": "P-62m", "property": "magnetic ground state among collinear orders", "method": {"name": "r²SCAN+rVV10", "program": "dft", "known_error": "On metals with no moment on V to Ni or in an f shell in our tests, it told rightly whether a magnet has a net moment or is an antiferromagnet in 4 of 7, gave moments to 7 of 18 that have no magnetic order, and made weak magnets' moments several times too large. Its competing phases and elements may have used any of our builds. Put on one zero, their energies agreed within 0.13 meV per atom in nine of ten, but about one magnetic run in fifty ended in another state."}, "notes": ["The moments are spins alone, and a site's is that within a sphere whose radius is about 0.4 of its atom's shortest bond.", "A label such as Y1 counts that element's sites, in the structure's order.", "The values with spin–orbit coupling rest on a further run, with no atom moved and the spins started along c. All the others leave it out.", "The polarisation is averaged over about 0.1 eV.", "r²SCAN+rVV10 can give a metal moments that are too large, or that the real one lacks, and can choose the wrong order."], "caution": "Some of these results are doubtful; see the notes after them.", "structure": {"cell": {"a": 8.295, "c": 4.316}, "sites": [["Y", "3f", 0.4071, 0, 0], ["Y", "3g", 0.7604, 0, 0.5], ["Zn", "1a", 0, 0, 0], ["Bi", "2d", "1/3", "2/3", 0.5]], "relaxed_in": "r²SCAN+rVV10", "starting_structure": "a calculated one from the Alexandria database"}, "values": {"magnetic_order": "ferromagnetic", "kind_of_order_is_decided_in_this_method": true, "net_moment_μB_per_formula_unit": 6.1, "magnetisation_T": 0.28, "site_moments_μB": {"Y1": 0.51, "Y2": 0.37}, "spin_polarisation_at_fermi_level_percent": 44, "with_spin_orbit": {"sizes_of_spin_moments_μB": {"Y": {"from": 0.37, "to": 0.51}}, "net_spin_moment_μB_per_formula_unit": 6.12}, "without_it_on_the_same_k_points": {"sizes_of_spin_moments_μB": {"Y": {"from": 0.37, "to": 0.51}}, "net_spin_moment_μB_per_formula_unit": 6.11}, "list_of_orders": [{"order": "parallel spins", "energy_meV_per_magnetic_atom": 0}, {"order": "spins opposed in 2/9 of the Y1–Y2 pairs at 3.64 Å, none of the Y2–Y2 pairs at 4.32 Å, 2/3 of the Y1–Y1 pairs at 4.36 Å and 2/3 of the Y2–Y2 pairs at 5.59 Å (0.3 μB on Y)", "energy_meV_per_magnetic_atom": 30}, {"order": "spins opposed in 2/3 of the Y1–Y1 pairs at 4.36 Å (0.3 μB on only half of the Y)", "energy_meV_per_magnetic_atom": 45}]}, "ground_state": {"method": "r²SCAN+rVV10", "program": "dft", "energy_above_hull_meV_per_atom": 0}, "notes_on_the_results": {"notes": ["By their coarse meshes of k-points, the list's energies can be several meV off.", "This is the lowest state found from 12 collinear starts. The list's distances and energies, per Y, are from rougher runs with fewer k-points, on the structure relaxed from parallel spins. With the two compared states relaxed and with the full k-points, the best other state lies 25 meV per Y higher. The list leaves out further states, from +56 up."]}}